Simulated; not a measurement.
{"subject": "Segregation of Cl in place of Si to the coincidence interface of Si-terminated NiSi2(111) with O-terminated α-quartz SiO2(0001)", "series": ["Guests in place of Si at the coincidence interface of Si-terminated NiSi2(111) with O-terminated α-quartz SiO2(0001), in which the guest changes", "Cl in place of Si at the interfaces of NiSi2 (fluorite), in which the other material or the faces that meet changes"], "method": "Plane-wave PAW r²SCAN, at a cutoff of 540 eV, with no spin–orbit coupling, zero-point energy or entropy. The periodic cell has 179 sites and one guest for every 0.88 nm² of the interface, 10.1 Å from its images. Its size is fixed, and its second interface, whose atoms are held, is 16.6 Å away across the NiSi2. The learned potential PET-MAD proposed forms at the interface from 77 starts. r²SCAN relaxed 7 of those forms, mostly the likeliest to be lowest. The perfect crystal, in a cell of 96 sites, was searched likewise. Throughout, the perfect crystal included, the guest replaces one Si atom. It may prefer another sort of site, which isn't compared here. A guest beside a vacancy wasn't tried, and a large one may lie lower there. Nor was it tried on the sites of the SiO2 or inside that, where it may lie lower. Relaxations ran to 0.015 eV/Å, looser than the program's default, on 4 k-points with a Gaussian smearing of 0.25 eV. Each energy is a single point on 24 k-points, at a smearing of 0.15 eV, with a search for lower electronic states, extrapolated to no smearing. In those the program solves a few k-points and interpolates to the rest, which isn't its default, and the search's trials take a coarser mesh. The other cells' meshes are about as dense. The other methods are such single points on r²SCAN's lowest structures, scaled to their own volume of NiSi2: PBEsol (510 eV, lengths × 1.0007) and RPBE (510 eV, lengths × 1.0174). Neighbours are an element's atoms up to 1.25 times as far as its nearest. A Bader charge is left out where the program warned that the basins are ill-defined. A segregation energy is a form's energy less that of the guest's lowest form in the perfect crystal, so a negative one means that the interface binds it. Whether the guest would dissolve or precipitate isn't tested.", "known_errors": "In our tests on 6 cases at interfaces, twice the area moved the lowest segregation energy by 0.04 eV on average (8% of the mean size, and at most 0.11 eV), and the change in the work of separation by 0.07 eV on average (8% of the mean size, and at most 0.18 eV). Harder searches on other potentials found a form over 0.05 eV lower, in the bulk or at the interface, in none of 20 random cases, and on the faces in 4 of 20. None of those tests had a compound wire or SiO2. ", "lab_check": "Too few measurements could be compared to pass or fail our segregation energies at interfaces. Against the only one, a loosely measured enthalpy at Al's interface with Al₂O₃, r²SCAN bound the guest too weakly, by 57% of the measured size.", "clean_interface": {"method": "r²SCAN", "surface_cells_of_wire_and_partner": [7, 4], "angle_between_their_shortest_lattice_vectors_deg": 19.1, "wire_strain_percent": 0, "partner_principal_strains_percent": [2.4, 2.4], "wire_thickness_A": 16.6, "partner_thickness_A": 10.9, "wire_atoms_in_a_full_layer": 21, "wire_atoms_added_at_the_interface": 6, "wires_outer_layers": [{"atoms": 27, "spacing_from_the_partners_first_layer_A": 3.17}], "pairs_across_the_interface": {"Ni-O": {"shortest_A": 3.16}, "Ni-Si": {"shortest_A": 3.82}, "Si-O": {"shortest_A": 1.61, "within_2.12_A": {"pairs_per_nm2": 9.1, "mean_A": 1.64}}, "Si-Si": {"shortest_A": 3.04}}, "a_layer_of_the_wire": "It has 3 planes, over which its values are means. The outermost plane is 1.77 Å from the partner's first layer.", "work_of_separation_J_m2": 5.64, "parted_face": "The faces keep the interface's own arrangement or number of atoms, so they aren't both perfect.", "work_of_adhesion_against_a_perfect_face_J_m2": 4.92, "work_of_parting_one_layer_within_the_wire_J_m2": 2.64, "bonds_that_the_partners_bare_face_formed_A": {"O-O": [1.61, 1.61, 1.61, 1.62]}, "partner": "Every layer of it has distorted, by 0.22 to 0.83 Å.", "found_by": "learned potentials' searches over translations and the number of the wire's formula units, with the lowest forms relaxed in r²SCAN. The orientation and termination were chosen, and the interface was kept sharp.", "antisites": "The clean interface already has Ni on a site of the crystal's Si (4.9 Å from the plane). Sites here are named by their atoms in the clean cell. So a guest or vacancy in such an atom's place is really on the other sublattice, and its binding includes that antisite's removal, while the other element in its place restores the crystal's order."}, "in_the_perfect_crystal": [{"form": "in place of Si", "r²SCAN": {"site_without_the_guest": {"neighbours": "4 Ni at a mean 2.33 Å and 6 Si at a mean 2.69 Å", "Voronoi_volume_A3": 14.0}, "guest_off_that_site_A": 0.71, "guest_to_neighbours_A": {"Ni": [2.32, 2.32, 2.32], "Si": [2.54, 2.54, 2.54, 3.15, 3.15, 3.16]}, "guest_Voronoi_volume_A3": 15.5, "largest_move_of_the_host_A": 0.18, "guest_Bader_charge_e": -0.62}}], "at_the_interface": [{"form": "off its site, 0.7 Å from the plane, with one Si site (the roomiest) left empty 1.6 Å away", "such_places_per_nm2": 1.14, "r²SCAN": {"site_without_the_guest": {"neighbours": "3 Ni at a mean 2.28 Å and 3 Si at a mean 2.64 Å", "Voronoi_volume_A3": 21.5}, "guest_off_that_site_A": 1.6, "guest_to_neighbours_A": {"Si": [2.21], "Ni": [2.4], "O": [2.83, 2.94, 3.48]}, "guest_Voronoi_volume_A3": 25.2, "largest_move_of_the_host_A": 0.3, "guest_Bader_charge_e": -0.73, "segregation_energy_eV": -3.28}}, {"form": "in place of Si, 0.7 Å from the plane", "such_places_per_nm2": 1.14, "r²SCAN": {"site_without_the_guest": {"neighbours": "3 Ni at a mean 2.39 Å, 4 Si at a mean 2.63 Å and 2 O at a mean 3.44 Å", "Voronoi_volume_A3": 18.8}, "guest_off_that_site_A": 1.47, "guest_to_neighbours_A": {"Si": [2.08], "O": [2.85, 2.92, 3.31, 3.35]}, "guest_Voronoi_volume_A3": 24.1, "largest_move_of_the_host_A": 0.44, "guest_Bader_charge_e": -0.79, "segregation_energy_eV": -2.93}}, {"form": "off its site, 0.7 Å from the plane, with one Si site left empty 2.7 Å away", "such_places_per_nm2": 1.14, "r²SCAN": {"site_without_the_guest": {"neighbours": "4 Ni at a mean 2.31 Å and 4 Si at a mean 2.69 Å", "Voronoi_volume_A3": 15.9}, "guest_off_that_site_A": 2.67, "guest_to_neighbours_A": {"Si": [2.27], "Ni": [2.28], "O": [2.88, 2.97, 3.08, 3.13, 3.37]}, "guest_Voronoi_volume_A3": 20.7, "largest_move_of_the_host_A": 0.2, "guest_Bader_charge_e": -0.69, "segregation_energy_eV": -2.76}}, {"form": "off its site, 0.6 Å from the plane, towards the SiO2, with one Si site left empty 2.1 Å away", "such_places_per_nm2": 1.14, "r²SCAN": {"site_without_the_guest": {"neighbours": "4 Si at a mean 2.39 Å, 1 Ni at a mean 2.41 Å and 7 O at a mean 3.40 Å", "Voronoi_volume_A3": 16.7}, "guest_off_that_site_A": 2.11, "guest_to_neighbours_A": {"Si": [2.03], "O": [2.59, 2.84, 2.88, 2.94, 3.09, 3.21]}, "guest_Voronoi_volume_A3": 22.1, "largest_move_of_the_host_A": 1.1, "guest_Bader_charge_e": -0.81, "segregation_energy_eV": -2.75}}, {"form": "off its site, 0.8 Å from the plane, with one Si site left empty 1.8 Å away", "such_places_per_nm2": 1.14, "r²SCAN": {"site_without_the_guest": {"neighbours": "3 Ni at a mean 2.36 Å and 4 Si at a mean 2.59 Å", "Voronoi_volume_A3": 17.3}, "guest_off_that_site_A": 1.82, "guest_to_neighbours_A": {"Si": [2.11], "Ni": [2.35], "O": [2.72, 2.93, 3.34]}, "guest_Voronoi_volume_A3": 23.1, "largest_move_of_the_host_A": 0.46, "segregation_energy_eV": -2.61}}, {"form": "in place of Si, 1.1 Å from the plane", "such_places_per_nm2": 1.14, "r²SCAN": {"site_without_the_guest": {"neighbours": "3 Ni at a mean 2.33 Å and 4 Si at a mean 2.58 Å", "Voronoi_volume_A3": 17.2}, "guest_off_that_site_A": 1.22, "guest_to_neighbours_A": {"Si": [2.21], "Ni": [2.52, 2.88], "O": [2.85, 3.15, 3.31]}, "guest_Voronoi_volume_A3": 20.3, "largest_move_of_the_host_A": 0.47, "guest_Bader_charge_e": -0.71, "segregation_energy_eV": -2.33}}], "lowest_form": {"segregation_energy_eV": {"r²SCAN": -3.28, "PBEsol": -2.75, "RPBE": -2.98}, "agreement": "The methods agree on the sign. In r²SCAN, PBEsol and RPBE the interface binds the guest. They span 0.53 eV, or 16% of the largest."}, "cohesion": {"method": "The cell is parted between its two materials by 13 Å of vacuum, with a dipole correction, and relaxed. The change in the work of separation is the guest's energy on the faces less that in its lowest form at the interface (Rice and Wang's measure), so a positive one strengthens it and a negative one embrittles it. This is ideal brittle parting, with no plasticity, and it matters only as far as the guest gathers there. r²SCAN relaxed 5 of the potential's forms on the faces. The two materials stay joined at the cell's second interface.", "lab_check": "This sort missed its lab check, of the sign of a guest's effect on adhesion. With the guest in the lowest form that counted on either face, r²SCAN (in some cases r²SCAN+rVV10) had the right sign in 12 of 13 cases where it lowers a measured adhesion, and in 6 of 11 where it raises one (3 of 11 before we found values on oxides' faces unsound, and stopped counting them). With the guest kept on the wire's face those were 9 of 13 and 9 of 11. Most of the measurements are loose, and a bare face can be far more reactive than a real one.", "doubts": ["The bare oxygen-rich face is far more reactive than a real one, and the lowest way of pairing its oxygens wasn't searched for."], "with_the_guest_on_the_face_of_the_wire": {"form": "0.5 Å beyond the outermost plane of the face of NiSi2, with one Si site left empty 2.2 Å away", "r²SCAN": {"site_without_the_guest": {"neighbours": "2 Ni at a mean 2.44 Å and 3 Si at a mean 2.58 Å"}, "guest_off_that_site_A": 2.19, "guest_to_neighbours_A": {"Si": [2.11]}, "largest_move_of_the_host_A": 0.21, "guest_Bader_charge_e": -0.77, "change_in_work_function_eV": 0.08, "segregation_energy_eV": -4.99}}, "with_the_guest_on_the_face_of_the_other_material": "No value is given. That parting may be the easier one.", "notes_on_the_results": {"doubts": ["The clean NiSi2 parts more easily within itself, so this isn't where the joint would break, and its own atoms may also gain by staying on the other face."]}}, "structure": {"about": "The lowest form at the interface, relaxed in r²SCAN, in Å, from the guest outwards. The interface is normal to z.", "cell": [[9.52, 3.298, 0.0], [-7.616, 6.596, 0.0], [-0.195, -0.336, 27.53]], "atoms": "Cl 0.00 0.00 0.00; Si -0.65 -1.94 0.82; Ni -0.40 -1.48 -1.85; O -1.97 -1.30 1.56; O 0.53 -2.16 1.92; Ni 1.53 1.71 -2.22; Si 1.36 -0.52 -2.99; Si 1.50 -2.70 -1.32; O 0.85 1.28 3.13; Si -2.60 -0.04 2.37; O -2.97 1.26 1.47; O 3.00 0.85 1.81; Si -2.20 -0.46 -2.97; Si 3.44 0.65 -1.41; Ni -2.41 1.77 -2.30; Ni -0.58 -3.70 -0.58; Si -2.43 -2.62 -1.40; O -1.60 0.44 3.54; Si 2.19 2.00 2.60; Si 3.86 -0.10 0.83; Si -0.44 2.80 -2.86; O 1.85 3.28 1.67; Si 3.48 -2.31 0.04; Si -0.20 0.78 4.24; Ni 3.33 -1.59 -2.26; Si 1.35 3.88 -1.49; Si 1.40 -3.30 2.69; Si 0.96 4.33 0.77; O -0.53 4.29 1.46; Si -4.32 0.79 -1.37; Si -0.52 -3.49 -3.03; Ni -0.48 -1.54 -4.37; Si -4.25 1.97 0.72; O 2.52 -2.42 3.44; Ni -4.21 -1.46 -2.15; Si 1.41 1.71 -4.45; O -3.99 -0.55 3.01; O 0.31 -0.55 5.03; Si -2.40 1.72 -4.52; O 0.36 -4.09 3.65; O 3.06 2.52 3.86; Ni 1.54 -0.40 -5.32; O 5.34 -0.27 1.54; O -0.41 1.99 5.29; Si 3.33 -1.54 -4.49; Ni -2.50 -0.41 -5.33; Si -4.33 2.81 -2.92; Si -0.49 0.51 -5.91; Ni -0.48 2.78 -5.26; Si 5.23 -0.40 -2.86; Si -1.06 -4.05 4.42; Si 5.29 -2.67 -1.48; O -5.48 2.14 1.81; Si 3.89 -2.18 4.27; O -1.04 -2.82 5.45; O 3.96 -0.69 4.87; Si -4.26 -1.54 -4.41; Si -0.42 -1.49 6.13; O 5.17 -2.31 3.26; Si -4.94 -0.47 4.31; Si 1.31 -2.60 -5.92; Ni -0.49 -3.88 -5.32; Si -6.14 -0.39 -2.78; Ni 3.33 2.83 -5.18; Si 6.19 -1.35 2.42; O 0.68 4.42 5.15; Si -2.29 -2.61 -5.90; Si 3.39 0.67 -5.98; Si 0.18 3.23 6.12; Ni -6.32 1.82 -2.23; O -1.64 -0.65 6.75; O -4.87 0.99 5.00; O -4.45 -1.60 5.35; Si 1.42 3.87 -5.97; Ni -4.33 2.86 -5.25; Ni 5.27 -0.45 -5.21; Si -4.34 0.67 -6.00; O 3.88 -3.26 5.45; Si 4.50 0.34 6.00; O 0.63 -1.92 7.28; Ni 7.15 -1.46 -2.25; O 1.45 2.76 6.99; O 3.22 0.71 6.91; Si 1.42 -0.46 -7.57; Si -4.42 2.04 6.15; Si -6.22 1.74 -4.47; O -3.28 1.41 7.08; Si -2.41 -0.46 -7.58; O 7.20 -0.56 3.40; O -1.06 3.77 7.00; Si -0.49 2.80 -7.54; Si -2.39 0.30 7.80; Si 2.36 1.71 7.82; Si 5.23 -2.67 -5.95; Ni -0.50 0.62 -8.33; Si -0.50 -3.76 -7.58; Si 7.15 -1.61 -4.49; Si 3.32 2.83 -7.51; O 1.36 0.72 8.64; Si 1.17 -3.20 8.11; O -1.29 1.10 8.67; Ni 1.41 -2.67 -8.34; O 5.73 -0.32 6.84; Ni 3.34 0.65 -8.31; Ni -2.40 -2.66 -8.32; Si -4.33 2.85 -7.54; Si 5.25 -0.45 -7.51; Si -0.50 -1.57 -9.10; Ni 1.42 3.92 -8.29; O -3.40 -0.64 8.64; Si 1.41 1.73 -9.07; O -5.72 2.42 7.04; Ni -4.33 0.65 -8.33; Si -2.41 1.74 -9.06; Si 0.06 1.09 9.55; O 4.45 -1.87 8.38; O -0.09 -3.89 8.87; O 3.40 2.60 8.70; Si 3.33 -1.55 -9.05; O 2.21 -2.78 9.27; Si 5.93 -1.59 7.82; Ni 5.23 -2.66 -8.27; Si -4.29 -1.55 -9.09; O 0.47 2.53 10.15; Si 3.57 -2.07 9.73; Si -4.72 -0.75 9.54; Si -0.50 0.62 -10.67; O -0.22 0.06 10.76; Si -1.31 -4.14 9.89; O 3.14 -0.72 10.52; Si 1.42 -2.69 -10.67; Si 3.32 0.65 -10.64; Si -6.22 1.73 -9.11; O -1.86 -2.85 10.71; Si -2.41 -2.66 -10.66; Si 1.41 3.93 -10.63; O 4.85 1.13 10.32; O 6.95 -1.35 9.05; Si -4.31 0.63 -10.66; Ni -0.49 -1.60 -11.43; Ni 1.40 1.75 -11.36; O -4.68 0.47 10.62; Si 7.13 -1.57 -9.05; Ni -2.40 1.75 -11.37; Ni 3.35 -1.57 -11.34; O 4.51 -3.00 10.68; Si 0.98 3.12 11.61; Si 3.88 0.42 11.47; Si 5.23 -2.67 -10.61; Si 1.45 -0.44 -12.10; Ni -4.32 -1.55 -11.39; Si -0.69 0.26 12.34; Si -2.41 -0.46 -12.17; Si -0.50 2.84 -12.20; Si -0.51 -3.82 -12.22; Si -2.55 -2.86 12.23; Si 1.25 -2.98 12.47; Si 3.27 2.79 -12.34; Si -4.55 0.31 12.26; Ni -6.21 1.68 -11.43; Si -4.31 2.84 -12.14; Si 5.24 -0.46 -12.21; Ni 1.17 -0.85 13.25; Ni -0.72 2.53 13.08; Ni 3.00 2.33 12.85; Ni -2.64 -0.76 13.14; Ni 7.12 -1.57 -11.33; Si 4.97 -2.97 12.26; Ni -0.69 -4.13 13.09; Si -0.75 -1.93 13.71; Si 1.16 1.35 13.76; Si -2.61 1.43 13.70; O -8.45 1.44 11.11; Ni 5.10 -0.74 13.06; Ni -4.54 2.46 13.19; Si 3.17 -1.87 13.76; Si -4.55 -1.86 13.74; Si -6.45 1.26 13.68; Si 7.13 -1.57 -13.75"}, "run_times": ["relaxations with the learned potential PET-MAD, which propose the guest's sites, 3 runs (96 to 179 atoms): 62 to 1,584 s each on 16 vCPUs (AMD EPYC, Intel Xeon).", "r²SCAN relaxation, 15 runs (96 to 179 atoms): 122 to 1,217 s each on 8 vCPUs (AMD EPYC, AMD EPYC 9755, Intel Xeon).", "r²SCAN single point, with a search for lower electronic states, in the DFT code, 2 runs (96 atoms): 524 to 665 s each on 8 vCPUs (AMD EPYC).", "PBEsol stresses of the perfect crystal, for its lattice, in the DFT code (3 atoms): 6 s on 16 vCPUs (AMD EPYC).", "PBEsol single point, with a search for lower electronic states, in the DFT code, 2 runs (96 atoms): 283 to 288 s each on 8 vCPUs (AMD EPYC, Intel Xeon).", "RPBE stresses of the perfect crystal, for its lattice, in the DFT code (3 atoms): 6 s on 16 vCPUs (AMD EPYC).", "RPBE single point, with a search for lower electronic states, in the DFT code, 2 runs (96 atoms): 318 to 368 s each on 8 vCPUs (AMD EPYC, Intel Xeon).", "r²SCAN single point, with a search for lower electronic states, in the DFT code, 8 runs (179 atoms): 625 to 3,480 s each on 16 vCPUs (AMD EPYC, Intel Xeon).", "PBEsol single point, with a search for lower electronic states, in the DFT code, 3 runs (179 atoms): 385 to 440 s each on 16 vCPUs (AMD EPYC, Intel Xeon).", "RPBE single point, with a search for lower electronic states, in the DFT code, 3 runs (179 atoms): 347 to 550 s each on 16 vCPUs (AMD EPYC, Intel Xeon).", "r²SCAN relaxation, 4 runs (179 atoms): 273 to 3,624 s each on 16 vCPUs (AMD EPYC, Intel Xeon).", "r²SCAN relaxation, 6 runs (179 atoms): 16 to 20 s each on one H100.", "r²SCAN single point, with a search for lower electronic states, in the DFT code, 2 runs (179 atoms): 61 to 64 s each on one H100.", "PBEsol single point, with a search for lower electronic states, in the DFT code, 2 runs (179 atoms): 34 to 39 s each on one H100.", "RPBE single point, with a search for lower electronic states, in the DFT code, 2 runs (179 atoms): 35 to 40 s each on one H100."]}